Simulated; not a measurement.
{"what": "the F 1s, Si 2p and O 1s XPS lines at a defect", "defect": "a dangling bond on Si, backed by three C", "passivant": "F", "place": "0.3 Å into the 4H-SiC from interface 1, 4H-SiC(1-100) under SiO₂", "stack": "SiO₂ on 4H-SiC(1-100)", "series": ["XPS lines: F on the dangling bonds in a stack of SiO₂ on 4H-SiC(1-100)"], "model": "The clean cell has 265 atoms and is 12.3 × 10.1 Å in the plane. It repeats 13 Å of 4H-SiC and 12 Å of amorphous SiO₂, with no vacuum. In the plane the 4H-SiC has r²SCAN's lattice constant (a = 3.078 Å). The film is one small, fully bonded network of about 2.2 g/cm³, which stands in for the glass. Interface 1 has seven Si–O, four C–Si and three C–O bonds to the film. Interface 2 has seven Si–O, five C–Si and two C–O bonds to the film. The cell is one of 48 networks that were annealed by switching bonds under a model of springs, with four H atoms on chosen sorts of site. The learned potential PET-MAD relaxed the lowest, and r²SCAN chose among eight for a low energy, a clean gap, a small field in the channel and a usual density. The cell was aged until 47 anneals and pushes with PET-MAD proposed nothing that r²SCAN put 0.01 eV lower. r²SCAN then relaxed its atoms and its period. A real interface has many local structures, and this is only one.", "method": "XPS binding energies by ΔSCF in VASP 6.6.1, with plane waves to 420 eV and PAW potentials, in the screened hybrid HSE06, the meta-GGA r²SCAN and the GGA PBEsol, each self-consistent. A binding energy is the total energy with one core electron taken from one atom, less the ground state's, with the atoms held. The valence electrons relax about the hole. The hole is spherical and has no spin, and the other core electrons are frozen, so there are no multiplets, spin–orbit splittings, satellites or widths. The structures were relaxed beforehand in our DFT code's HSE06. The runs have the one k-point (¼, ¼, ¼). The electron leaves the cell, and the hole's periodic images are removed by this study's own solution of Komsa and Pasquarello's model, with the layers' calculated optical permittivities. That leaves a lone hole at its nearest interface, with the thick layer on each side going on for ever, and with any layer of under 8.5 Å between them as it is. No layer has free carriers. The defect has the lowest form that a search found near its site, from starts that were built by rule or proposed by learned potentials. It's named as it was built, and its bonds show what it became. Only a few of the added and near atoms have a hole. Most near ones were picked for a bond to an added atom or for the largest change of their potential in our DFT code, so they aren't typical. Each charge has the spin that a search for lower electronic states found in our DFT code, and keeps it with the hole. Of the charges that stayed at the defect, those given are up to three that HSE06 has lowest as the Fermi level crosses the gap of 4H-SiC, with the one at its top, and the neutral one of a bare O vacancy. None under −4 was tried, and those over +4 only for some impurities and added protons. The defect's own images are removed by that model too, with static permittivities, and its cell is lined up with the clean stack at the far atoms. The PAW files are C, F, H, O and Si_GW. VASP's warning from BRMIX comes once, as a charged cell's run starts from neutral atoms' densities, and is harmless there. Where mixing didn't settle, a run went on by direct minimisation, and any error from FEXCP is that first try's.", "known_errors": "Against measurements, this study's HSE06 values (r²SCAN's at metals) were off on average by 0.32 eV (28.4%) in 55 shifts of atoms at interfaces or defects (with the right sign in 50 of the 51 of 0.3 eV or more), 0.33 eV (12.1%) in 16 shifts between layers (with the right sign in 16 of the 16 of 0.3 eV or more) and 0.42 eV (42% of a typical shift of 1 eV) in 38 lines counted from another element's or from a metal's Fermi level. Our marks are 25% with nine right signs in ten for each of the first two groups, and 0.5 eV for the third. By those, the first misses. Without GeO₂'s values, whose miss led us to change Ge's PAW file, the first group was 0.29 eV (26.6%) off, and the first misses. 49 more measured values have no calculated one. A measured peak's assignment to a bonding is itself often inferred, and some were measured on another shell, as Ga's and Ge's 3d. Of the shifts in the first two groups, Si's 36 were 0.20 eV (10.8%) off; O's 12 were 0.50 eV (32.1%) off. As a test of the frozen core, HSE06's shifts between gas molecules were set against all-electron ΔSCF in PySCF: F 1s was, on average over 9 shifts, 0.05 eV (3%) off, mostly too large; Si 2p was, on average over 5 shifts, 0.26 eV (12%) too large; O 1s was, on average over 15 shifts, 0.02 eV (1%) off. In r²SCAN, a cell of twice the area moved six shifts in three clean stacks by up to 0.04 eV (4% of a shift of 1 eV), and a 4 × 4 mesh of k-points by up to 0.01. A shift between two layers includes this model's interface dipole. Its error can only be judged from the band offsets, which have the functional's own error too. Over this study's defects the size checks average 0.02, 0.03 and 0.07 eV at charges 0, ±1 and ±2 (about 9, 3 and 6% of the initial-state changes), though far-reaching forms have none. At ±3 and ±4, where few have one, the correction for the defect's images averages 0.4 eV (25%). No higher charge has one, so those are the least sure. ", "conventions": "A shift is positive where the binding energy is higher, and counts from a layer's mean line in the clean stack: Si 2p from that of the 4H-SiC and O 1s from that of the amorphous SiO₂. A mean line is that of the layer's regular inner atoms, with their mean initial state and the mean screening of up to three of them. A shift's initial-state part is that of the core's Kohn–Sham level in the ground state, and its final-state part is the rest, which comes from how the hole is screened. Each binding energy is calculated as a difference from the same line in a gas, and put on an absolute scale by the measured F 1s at 694.23 eV in HF (as given in Huang, J. Chem. Theory Comput., 20, 7990, 2024), Si 2p at 107.3 eV in SiH₄ (as given in Ozaki, arXiv:1607.05544, 2016) and O 1s at 539.9 eV in H₂O (as given in Huang, J. Chem. Theory Comput., 20, 7990, 2024). A shift uses no measured value. The valence edge of 4H-SiC is its bulk's, at the layer's middle in the clean stack, in each functional's own bands, and a crystal's includes spin–orbit coupling. Its distance from this cell's last filled level is our DFT code's, with r²SCAN's for PBEsol. A measurement from the Fermi level is higher by that level's height over the edge. An IAO charge is an atom's charge in our DFT code's intrinsic atomic orbitals, in HSE06, without the hole. Atoms keep their numbers in the clean stack. A depth counts from the plane that divides two layers, which an interface's own atoms can lie on either side of. Both interfaces are 4H-SiC(1-100) under SiO₂. Added atoms follow the last. A change is an atom's binding energy with the defect, less its own in the clean stack. Places in Å count from the defect's centre, with z across the layers.", "mean_lines_of_the_clean_stack": [{"line": "Si 2p", "layer": "4H-SiC", "inner_atoms": 40, "of_which_a_hole_counts_in_the_mean": 1, "shift_eV": "the zero", "Si 2p binding energy from the valence edge of 4H-SiC, eV": {"HSE06": 99.23, "r²SCAN": 99.6, "PBEsol": 99.8}, "standard_deviation_of_their_initial_state_shifts_in_PBEsol_eV": 0.05, "slope_of_the_layer's_initial_state_shifts_along_z_in_PBEsol_eV_per_nm": 0.02, "part of the line that is screening by the other layers, in the continuum model, eV": 0.04}, {"line": "Si 2p", "layer": "amorphous SiO₂", "inner_atoms": 17, "of_which_a_hole_counts_in_the_mean": 3, "shift_eV": {"HSE06": 2.61, "r²SCAN": 2.68, "PBEsol": 2.49}, "Si 2p binding energy from the valence edge of 4H-SiC, eV": {"HSE06": 101.84, "r²SCAN": 102.28, "PBEsol": 102.3}, "standard_deviation_of_their_initial_state_shifts_in_PBEsol_eV": 0.27, "slope_of_the_layer's_initial_state_shifts_along_z_in_PBEsol_eV_per_nm": 0.3, "part of the line that is screening by the other layers, in the continuum model, eV": -0.21}, {"line": "O 1s", "layer": "amorphous SiO₂", "inner_atoms": 36, "of_which_a_hole_counts_in_the_mean": 3, "shift_eV": "the zero", "O 1s binding energy from the valence edge of 4H-SiC, eV": {"HSE06": 530.67, "r²SCAN": 531.18, "PBEsol": 531.44}, "standard_deviation_of_their_initial_state_shifts_in_PBEsol_eV": 0.18, "slope_of_the_layer's_initial_state_shifts_along_z_in_PBEsol_eV_per_nm": 0.3, "part of the line that is screening by the other layers, in the continuum model, eV": -0.16}], "the_same_atoms_in_the_clean_stack": [{"atom": "Si154", "place": "0.3 Å into the 4H-SiC from interface 1", "bonds_angstrom": {"H162": 1.476, "C147": 1.881, "C148": 1.882, "C156": 1.892}, "iao_charge": 0.92, "Si 2p shift, eV": {"HSE06": -0.07, "r²SCAN": -0.05, "PBEsol": -0.06}, "parts_of_PBEsol's_shift_eV": {"initial_state": -0.33, "final_state": 0.27}}, {"atom": "O238", "place": "4.2 Å into the amorphous SiO₂ from interface 1", "bonds_angstrom": {"Si170": 1.648, "Si194": 1.649}, "bond_angles_degrees": [116], "iao_charge": -0.93, "O 1s shift, eV": {"HSE06": -0.13, "r²SCAN": -0.15, "PBEsol": -0.16}, "parts_of_PBEsol's_shift_eV": {"initial_state": -0.13, "final_state": -0.03}}], "with_the_defect": [{"charge": "0", "net_spin_moment_mu_B": 0, "Fermi levels at which our DFT code's HSE06 has it lowest of the charges that stayed at the defect, in eV over the valence edge of 4H-SiC where that layer comes nearest, in a gap of 3.13 eV": [0.0, 3.13], "place": "0.5 Å into the amorphous SiO₂ from interface 1", "new_bonds_angstrom": {"Si154–F266": 1.59}, "atoms_with_a_hole": [{"atom": "F266", "which": "added", "place": "1.2 Å into the amorphous SiO₂ from interface 1", "bonds_angstrom": {"Si154": 1.592}, "iao_charge": -0.52, "F 1s binding energy from the valence edge of 4H-SiC, eV": {"HSE06": 684.08, "r²SCAN": 684.66, "PBEsol": 684.78}}, {"atom": "Si154", "which": "bonded to the added F", "place": "0.3 Å into the 4H-SiC from interface 1", "bonds_angstrom": {"F266": 1.592, "C147": 1.862, "C148": 1.863, "C156": 1.873}, "iao_charge": 1.37, "Si 2p shift, eV": {"HSE06": 0.83, "r²SCAN": 0.84, "PBEsol": 0.76}, "parts_of_PBEsol's_shift_eV": {"initial_state": 0.33, "final_state": 0.43}, "change_eV": {"HSE06": 0.9, "r²SCAN": 0.89, "PBEsol": 0.82}, "parts_of_PBEsol's_change_eV": {"initial_state": 0.66, "final_state": 0.16}}, {"atom": "O238", "which": "3.9 Å from the defect's centre", "place": "4.2 Å into the amorphous SiO₂ from interface 1", "bonds_angstrom": {"Si170": 1.645, "Si194": 1.647}, "bond_angles_degrees": [116], "iao_charge": -0.92, "O 1s shift, eV": {"HSE06": -0.22, "r²SCAN": -0.22, "PBEsol": -0.23}, "parts_of_PBEsol's_shift_eV": {"initial_state": -0.23, "final_state": 0.0}, "change_eV": {"HSE06": -0.09, "r²SCAN": -0.08, "PBEsol": -0.08}, "parts_of_PBEsol's_change_eV": {"initial_state": -0.1, "final_state": 0.02}}], "near_atoms_angstrom": {"F266": [0.02, -0.25, 0.75], "Si154": [-0.02, 0.25, -0.75], "C147": [-1.53, -0.47, -1.57], "C148": [1.53, -0.36, -1.6], "C156": [-0.09, 2.12, -0.77], "O257": [-2.9, -0.32, 0.86], "Si180": [-0.85, 2.82, 0.76], "O211": [-0.42, 2.15, 2.14], "O254": [1.8, -2.54, 0.09], "Si153": [-3.04, 0.19, -0.67], "Si146": [1.57, -2.23, -1.53], "Si157": [3.05, 0.3, -0.69], "O246": [3.02, -0.31, 0.82], "Si145": [-1.5, -2.34, -1.59], "Si142": [1.46, 2.72, -1.65], "Si141": [-1.57, 2.74, -1.75], "Si122": [-1.55, 0.19, -3.35], "Si125": [1.52, 0.23, -3.37], "O238": [0.02, -1.01, 3.75]}, "PBEsol's initial-state changes of the near atoms' lines, with no hole, eV": {"Si154 2p": 0.66, "C147 1s": 0.03, "C148 1s": 0.03, "C156 1s": 0.04, "O257 1s": -0.06, "Si180 2p": 0.03, "O211 1s": -0.07, "O254 1s": -0.03, "Si153 2p": 0.01, "Si146 2p": 0.02, "Si157 2p": 0.02, "O246 1s": -0.04, "Si145 2p": 0.03, "Si142 2p": 0.04, "Si141 2p": 0.04, "Si122 2p": 0.05, "Si125 2p": 0.06, "O238 1s": -0.1}}], "agreement_of_the_functionals_on_the_changes": {"margin": 0.1, "all methods": {"on_each_atom's_sign": {"agree": 1, "disagree": 0, "too_close_to_tell": 1}, "on_each_pair's_order": {"agree": 1, "disagree": 0}}, "r²SCAN against HSE06": {"on_each_atom's_sign": {"agree": 1, "disagree": 0, "too_close_to_tell": 1}, "on_each_pair's_order": {"agree": 1, "disagree": 0}, "mean_difference": 0.0, "mean_absolute_difference_as_percent_of_the_mean_size": 2.0, "mean_absolute_difference_in_changes_between_atoms_as_percent_of_their_mean_size": 2.0}, "PBEsol against HSE06": {"on_each_atom's_sign": {"agree": 1, "disagree": 0, "too_close_to_tell": 1}, "on_each_pair's_order": {"agree": 1, "disagree": 0}, "mean_difference": -0.035, "mean_absolute_difference_as_percent_of_the_mean_size": 9.1, "mean_absolute_difference_in_changes_between_atoms_as_percent_of_their_mean_size": 9.1}}, "median minutes for one hole on 32 CPUs, with each functional starting from the last one's orbitals": {"PBEsol": 2.6, "r²SCAN": 3.0, "HSE06": 17.3}, "run_times": ["single points of the ground state in VASP, in PBEsol, then r²SCAN, then HSE06, 2 runs (265 atoms): 1,382 to 2,223 s each on 32 vCPUs (AMD EPYC).", "single points with a core hole in VASP, in PBEsol, then r²SCAN, then HSE06, 12 runs (265 atoms): 1,045 to 2,044 s each on 32 vCPUs (AMD EPYC, Intel Xeon)."]}